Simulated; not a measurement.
{"material": "amorphous SiO₂/largely crystalline HfO₂ with an oxide layer of 75% Ta and 25% Pm", "family": "dipole layers between amorphous silica and largely crystalline hafnia", "design": {"dopant": "Pm", "codopant": "Ta", "share": 75}, "added_cations_1e14_per_cm2": {"Pm": 1.81, "Ta": 5.44}, "method": "Learned potentials made this structure. NEP89 quenched the two films, and PET-MAD relaxed them, and then, with every mass set to 25 u, melted the middle of the stack at 5000 K, held it at 3200 K for 4.5 ps, cooled it to 1400 K in 9 ps and then to 100 K, and relaxed it. r²SCAN in our DFT code at 500 eV (PAW, Γ point, dipole correction) then relaxed it for up to 12 steps, towards 0.12 eV/Å. Atoms tagged 0 stayed where the potentials put them, and those tagged 2 moved as one body. The undoped stacks' and crystalline oxides' values were calculated beforehand in our DFT code, with the same PAW files. A threshold shift is the vacuum step of a blank, which is the same stack with a layer of HfO₂, less this stack's. The learned potential is poor for open 4f shells, so it melted La in place of Pm, and only the DFT relaxation tells the two apart. There Pm is trivalent, with its 4f electrons held in the core, so their levels are left out of the gap.", "check_against_measurements": "This method missed its check: for six elements, differences between mean shifts were 0.32 V off, where 0.25 was allowed and predicting no change gives 0.44. That supports a large change's direction, and not its size. The other quantities are unchecked. No measured shift was compared for Pm.", "limits": "There is no silicon channel, gate metal or fixed charge, and the layer was put at the interface by hand. The potentials have no explicit long-range electrostatics. PET-MAD's energies favour large dipoles more than r²SCAN's do, so it probably exaggerates differences between layers. The slab's free faces can set its gap. The melt's height is fixed by an assumed volume for each oxide, which the added thickness mostly repeats.", "note": "This is one small glass. Its step scatters from glass to glass by 0.6 to 1.2 V, depending on the layer, so only the mean of many is a prediction. A state's shares are as our DFT code divides it among the atoms, and another division would give other shares.", "caution": "Some of these results are doubtful; see the notes after them.", "zero_of_the_shifts": "The blank only adds HfO₂ to HfO₂, which should shift nothing, yet its vacuum step lies 0.26 ± 0.05 V from that of the stack with no layer, for an unknown cause. So the zero of these shifts is unsure by about that much, and those from the blank were mostly more negative than the measured ones. This layer's mean shift is negative from the blank and positive from the stack with no layer, so the calculation doesn't show which way it moves a threshold.", "threshold_shift_of_all_cells_V": {"mean": -0.23, "standard_error": 0.068, "cells": 128, "mean_from_the_stack_with_no_layer": 0.035}, "r2SCAN": {"vacuum_step_hafnia_less_silica_eV": -1.768, "slab_gap_eV": 4.037, "highest_filled_state_shares": {"O": 0.95, "Si": 0.04, "Hf": 0.0, "Ta": 0.0, "Pm": 0.02}, "lowest_empty_state_shares": {"O": 0.34, "Si": 0.01, "Hf": 0.02, "Ta": 0.62, "Pm": 0.0}, "threshold_shift_V": 0.385, "largest_force_left_eV_per_angstrom": 0.266, "dopants": {"Pm": {"effective_coordination_number": 5.7, "oxygen_bond_angstrom": 2.358, "share_of_its_oxygens_on_Si": 0.25, "share_of_its_oxygens_on_Hf": 0.42}, "Ta": {"effective_coordination_number": 4.65, "oxygen_bond_angstrom": 1.919, "share_of_its_oxygens_on_Si": 0.26, "share_of_its_oxygens_on_Hf": 0.35}}, "Si_O_Si_bridges": 44, "oxygens_on_one_Si": 8, "O_O_bonds": 0}, "structure_from_the_learned_potentials": {"cell_angstrom": [10.5, 10.5, 30.0], "elements": "O O O O O O O O Si O Si O O O Si O Si O O Si O Si O O Si Si Si O O O Si O O O Si O Si O O O Si O O O O O O O O Si Si Si Si O Si O O O O Si O O Si O Si O Si O O O Si Si Hf O O Hf Hf O O O O Hf O O O O O Hf O Hf O O O O Hf O O Hf O Hf O Hf O O O O O O Hf O O O O Hf Hf Hf O Hf O O Hf O O O Hf O Hf O O O Hf Hf O O Hf O Hf O O O Hf O Hf O O O Ta O O O O O Pm O O Ta O Ta Ta O O O O O Ta Ta O O Pm O", "tags": "00101010110110110010100000011110010101010110100010100010111100111010101121212222121221211112112121121212221122221211212211212212212211211112121111111111111111111111111111", "positions_angstrom": [[5.346, 7.885, 5.643], [6.791, 5.822, 6.044], [6.71, 8.579, 9.563], [0.037, 2.566, 6.859], [5.988, 6.221, 12.052], [3.437, 4.273, 8.278], [8.552, 5.861, 12.07], [1.665, 0.792, 5.891], [3.618, 8.376, 11.632], [5.104, 1.395, 12.284], [1.586, 2.216, 6.653], [7.19, 4.957, 9.985], [10.226, 8.544, 10.322], [2.336, 8.826, 7.389], [7.063, 10.205, 9.434], [1.804, 2.866, 10.299], [7.77, 0.373, 6.492], [4.191, 5.452, 6.019], [7.001, 3.864, 12.533], [1.474, 7.513, 7.866], [7.098, 10.335, 13.222], [8.383, 5.905, 6.313], [7.542, 0.557, 8.087], [5.347, 9.317, 7.839], [9.937, 8.491, 6.103], [5.214, 8.133, 8.954], [2.143, 9.734, 6.028], [1.397, 3.676, 14.839], [3.599, 6.977, 12.443], [4.124, 8.178, 10.102], [9.722, 9.916, 11.008], [5.153, 6.782, 8.039], [8.458, 3.424, 8.178], [1.552, 1.742, 12.741], [2.932, 2.97, 9.093], [3.057, 0.638, 10.834], [5.375, 6.476, 6.442], [9.475, 9.442, 12.54], [8.534, 5.994, 7.938], [2.022, 8.654, 11.549], [9.028, 3.075, 6.68], [3.48, 9.237, 16.166], [9.801, 4.787, 10.054], [8.937, 9.77, 6.192], [0.616, 6.351, 11.693], [9.098, 7.178, 5.566], [3.725, 9.862, 5.587], [1.899, 6.135, 7.086], [8.333, 10.439, 10.404], [8.52, 4.809, 9.048], [4.829, 6.257, 13.164], [2.922, 4.879, 6.847], [5.168, 9.394, 6.211], [10.449, 7.977, 7.557], [8.658, 10.205, 13.705], [0.84, 8.941, 5.324], [5.719, 0.414, 10.007], [0.342, 0.584, 10.771], [7.248, 0.828, 16.832], [1.653, 1.45, 11.14], [6.382, 10.398, 5.778], [2.355, 1.893, 8.039], [0.979, 7.641, 10.791], [4.338, 2.601, 9.855], [5.505, 0.063, 13.124], [8.192, 1.866, 5.984], [4.583, 1.276, 10.744], [2.261, 3.598, 6.055], [1.666, 7.141, 9.411], [8.988, 4.465, 5.828], [10.002, 5.155, 11.656], [7.126, 5.142, 11.598], [3.937, 2.463, 24.251], [9.406, 9.209, 18.809], [2.648, 4.216, 24.621], [5.658, 7.819, 19.258], [1.272, 4.215, 23.151], [0.149, 9.465, 22.855], [7.929, 5.958, 22.66], [7.924, 9.46, 22.66], [6.834, 6.168, 19.014], [3.934, 9.463, 24.252], [9.339, 7.746, 20.849], [5.402, 5.964, 22.853], [5.088, 7.713, 24.672], [3.877, 4.141, 20.037], [2.675, 9.463, 22.668], [2.714, 2.487, 20.567], [1.613, 5.975, 19.119], [0.23, 4.313, 19.246], [6.935, 9.535, 18.968], [7.893, 7.712, 24.613], [4.373, 9.428, 19.061], [0.367, 4.591, 17.224], [1.271, 7.716, 23.153], [1.636, 0.919, 15.447], [2.643, 0.713, 24.623], [2.881, 9.47, 20.493], [1.613, 7.78, 20.984], [3.939, 5.963, 24.249], [1.589, 0.658, 21.009], [6.523, 4.215, 23.146], [4.068, 1.019, 20.384], [10.334, 7.716, 24.676], [5.09, 4.214, 24.674], [2.645, 7.716, 24.624], [6.731, 2.34, 18.912], [9.551, 5.996, 19.078], [9.182, 9.463, 24.244], [2.679, 5.967, 22.668], [0.152, 2.466, 22.855], [5.398, 9.465, 22.856], [4.644, 6.85, 17.624], [9.184, 2.464, 24.245], [5.563, 0.639, 19.106], [8.314, 9.663, 17.04], [5.085, 0.714, 24.676], [0.244, 0.636, 19.096], [7.892, 0.716, 24.609], [10.332, 0.714, 24.673], [0.27, 7.659, 19.294], [9.469, 1.123, 13.754], [7.895, 4.217, 24.622], [6.789, 7.819, 21.001], [6.515, 0.715, 23.144], [7.926, 2.472, 22.661], [8.226, 9.462, 20.589], [0.155, 5.966, 22.86], [10.337, 4.213, 24.675], [1.495, 4.204, 21.04], [1.269, 0.715, 23.151], [9.184, 5.962, 24.247], [8.762, 9.464, 15.137], [9.544, 2.718, 15.604], [6.518, 7.715, 23.143], [4.132, 7.403, 20.487], [2.886, 5.85, 20.597], [1.485, 9.513, 19.049], [4.983, 0.124, 14.654], [2.677, 2.461, 22.669], [8.157, 5.947, 20.561], [5.4, 2.465, 22.855], [8.007, 2.581, 20.545], [6.799, 4.218, 20.98], [10.163, 3.962, 12.723], [9.736, 0.693, 17.339], [3.609, 0.75, 15.82], [9.307, 0.769, 20.483], [3.735, 2.401, 14.953], [2.382, 6.075, 15.4], [0.347, 7.594, 17.212], [6.762, 0.7, 20.975], [8.346, 4.391, 14.278], [4.35, 1.21, 17.454], [5.253, 7.102, 14.513], [8.4, 2.343, 17.06], [7.289, 3.755, 16.536], [0.584, 2.027, 14.337], [3.203, 4.274, 15.136], [4.649, 9.347, 12.419], [6.444, 8.624, 16.663], [3.876, 4.287, 16.813], [1.348, 2.4, 19.064], [9.746, 6.092, 14.979], [4.827, 7.956, 16.143], [0.614, 6.089, 16.165], [4.386, 4.824, 13.756], [9.228, 2.846, 18.725], [5.598, 4.345, 18.263], [9.317, 4.182, 20.788]]}, "structure_after_r2SCAN": {"cell_angstrom": [10.5, 10.5, 30.0], "elements": "O O O O O O O O Si O Si O O O Si O Si O O Si O Si O O Si Si Si O O O Si O O O Si O Si O O O Si O O O O O O O O Si Si Si Si O Si O O O O Si O O Si O Si O Si O O O Si Si Hf O O Hf Hf O O O O Hf O O O O O Hf O Hf O O O O Hf O O Hf O Hf O Hf O O O O O O Hf O O O O Hf Hf Hf O Hf O O Hf O O O Hf O Hf O O O Hf Hf O O Hf O Hf O O O Hf O Hf O O O Ta O O O O O Pm O O Ta O Ta Ta O O O O O Ta Ta O O Pm O", "tags": "00101010110110110010100000011110010101010110100010100010111100111010101121212222121221211112112121121212221122221211212211212212212211211112121111111111111111111111111111", "positions_angstrom": [[5.346, 7.885, 5.643], [6.791, 5.822, 6.044], [6.706, 8.579, 9.568], [0.037, 2.566, 6.859], [6.169, 6.459, 12.096], [3.437, 4.273, 8.278], [8.708, 6.034, 12.022], [1.665, 0.792, 5.891], [3.66, 8.48, 11.611], [5.092, 1.567, 12.228], [1.586, 2.216, 6.653], [7.246, 4.985, 10.065], [10.205, 8.525, 10.466], [2.336, 8.826, 7.389], [7.06, 10.207, 9.436], [1.791, 2.913, 10.275], [7.77, 0.373, 6.492], [4.191, 5.452, 6.019], [7.191, 4.165, 12.763], [1.474, 7.513, 7.866], [7.057, 10.604, 13.196], [8.383, 5.905, 6.313], [7.542, 0.557, 8.087], [5.347, 9.317, 7.839], [9.937, 8.491, 6.103], [5.214, 8.133, 8.954], [2.143, 9.734, 6.028], [1.51, 4.143, 14.747], [3.722, 7.101, 12.446], [4.106, 8.222, 10.074], [9.722, 9.957, 11.043], [5.153, 6.782, 8.039], [8.458, 3.424, 8.178], [1.464, 1.934, 12.684], [2.932, 2.97, 9.093], [3.045, 0.7, 10.848], [5.375, 6.476, 6.442], [9.459, 9.661, 12.613], [8.534, 5.994, 7.938], [2.054, 8.705, 11.572], [9.028, 3.075, 6.68], [3.178, 9.53, 16.042], [9.824, 4.772, 10.057], [8.937, 9.77, 6.192], [0.775, 6.32, 11.666], [9.098, 7.178, 5.566], [3.725, 9.862, 5.587], [1.899, 6.135, 7.086], [8.342, 10.436, 10.39], [8.52, 4.809, 9.048], [4.997, 6.516, 13.208], [2.922, 4.879, 6.847], [5.168, 9.394, 6.211], [10.449, 7.977, 7.557], [8.6, 10.469, 13.713], [0.84, 8.941, 5.324], [5.716, 0.423, 10.003], [0.359, 0.594, 10.746], [6.985, 1.441, 16.554], [1.636, 1.507, 11.126], [6.382, 10.398, 5.778], [2.355, 1.893, 8.039], [1.032, 7.68, 10.818], [4.35, 2.612, 9.804], [5.457, 0.245, 13.096], [8.192, 1.866, 5.984], [4.583, 1.312, 10.712], [2.261, 3.598, 6.055], [1.669, 7.197, 9.415], [8.988, 4.465, 5.828], [10.088, 5.221, 11.619], [7.244, 5.308, 11.664], [3.835, 3.133, 24.019], [9.211, 9.706, 18.519], [2.546, 4.886, 24.389], [5.555, 8.426, 18.98], [1.17, 4.885, 22.919], [0.048, 10.135, 22.623], [7.827, 6.628, 22.429], [7.822, 10.13, 22.428], [6.811, 6.822, 18.776], [3.832, 10.133, 24.02], [9.295, 8.392, 20.641], [5.301, 6.634, 22.622], [4.986, 8.383, 24.44], [3.788, 4.767, 19.84], [2.574, 10.133, 22.437], [2.586, 3.167, 20.335], [1.517, 6.599, 18.903], [0.126, 4.961, 19.012], [6.788, 10.23, 18.776], [7.792, 8.382, 24.381], [4.242, 10.032, 19.025], [0.341, 5.202, 17.0], [1.169, 8.386, 22.921], [1.511, 1.499, 15.357], [2.541, 1.383, 24.391], [2.684, 10.197, 20.29], [1.552, 8.453, 20.722], [3.838, 6.633, 24.017], [1.45, 1.348, 20.792], [6.421, 4.885, 22.914], [3.938, 1.715, 20.175], [10.232, 8.386, 24.444], [4.988, 4.884, 24.442], [2.544, 8.386, 24.393], [6.61, 2.96, 18.641], [9.472, 6.648, 18.833], [9.08, 10.133, 24.012], [2.578, 6.637, 22.436], [0.05, 3.136, 22.623], [5.296, 10.135, 22.624], [4.384, 7.183, 17.659], [9.082, 3.134, 24.013], [5.382, 1.263, 18.886], [7.972, 10.235, 16.925], [4.984, 1.384, 24.444], [0.078, 1.346, 18.794], [7.79, 1.386, 24.377], [10.231, 1.384, 24.441], [0.206, 8.298, 19.008], [9.443, 1.365, 13.844], [7.793, 4.887, 24.39], [6.72, 8.482, 20.753], [6.414, 1.385, 22.912], [7.824, 3.142, 22.429], [8.127, 10.066, 20.36], [0.053, 6.636, 22.628], [10.235, 4.883, 24.443], [1.376, 4.854, 20.812], [1.167, 1.385, 22.919], [9.082, 6.632, 24.015], [8.541, 9.707, 15.139], [9.375, 3.324, 15.422], [6.416, 8.385, 22.911], [4.158, 7.886, 20.3], [2.816, 6.499, 20.364], [1.31, 10.225, 18.808], [4.791, 0.277, 14.557], [2.576, 3.131, 22.437], [8.097, 6.616, 20.326], [5.298, 3.135, 22.624], [7.885, 3.208, 20.307], [6.678, 4.859, 20.702], [10.208, 4.064, 12.78], [9.417, 1.271, 17.151], [3.383, 1.048, 15.651], [9.189, 1.386, 20.212], [3.812, 2.673, 14.766], [2.809, 6.582, 15.467], [0.474, 8.111, 16.956], [6.652, 1.389, 20.764], [8.411, 5.123, 14.391], [4.079, 1.539, 17.282], [5.367, 7.464, 14.49], [8.154, 2.935, 16.868], [7.21, 4.5, 16.401], [0.404, 2.597, 14.116], [3.348, 4.485, 15.11], [4.69, 9.503, 12.321], [5.968, 8.997, 16.76], [3.909, 4.445, 16.824], [1.222, 3.051, 18.825], [10.14, 6.59, 14.628], [4.426, 8.154, 16.045], [0.88, 6.625, 15.953], [4.625, 5.09, 13.836], [9.11, 3.454, 18.481], [5.543, 5.016, 18.261], [9.205, 4.819, 20.547]]}, "notes_on_the_results": {"known_limit": "Where our DFT code holds a lanthanide's 4f shell in the core, it uses pslibrary's PAW files with an added f projector. That projector was set by agreement with VASP, so a repeat in VASP isn't wholly independent. "}, "run_times": ["melt and quench of 2 cells with the learned potential PET-MAD, 64 runs (170 atoms): 2,063 to 6,745 s each on 4 vCPUs (AMD EPYC, Intel Xeon).", "r²SCAN relaxation in our DFT code, 128 runs (170 atoms): 132 to 729 s each on 16 vCPUs (AMD EPYC, Intel Xeon).", "HSE06 single point in our DFT code, 4 runs (170 atoms): 686 to 1,830 s each on 16 vCPUs (AMD EPYC, Intel Xeon)."]}